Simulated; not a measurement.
{"formula": "Y3PtSn2", "space_group": "Pnma", "property": "Mössbauer parameters", "of": {"nucleus": "119Sn"}, "method": {"name": "r²SCAN", "program": "dft", "known_error": "In our tests its isomer shifts missed 27 measured ones by 0.12 mm/s on average, and its splittings were typically a quarter off, and too large for tin(II)."}, "notes": ["The parameters are for atoms at rest. Velocities are for the γ ray of 23.87 keV. The splitting has the sign of eQVzz, for the excited level's tabulated quadrupole moment Q of −132 mb (Stone, IAEA, INDC(NDS)-0833, 2021). A site's number counts its element's sites in the structure's order.", "The hyperfine field rests on the calculated magnetic order, leaves out its orbital and dipolar parts, and isn't given as a value. At Sb in Pd₂MnSb it was 15% too large (Phys. Rev. C 13, OSTI 7362589).", "The isomer shift is against CaSnO₃ or SnO₂, from the density at the nucleus by a straight line that is fitted to the measured shifts of 27 sites. How well it ranks similar crystals hasn't been tested.", "Spin–orbit coupling is left out, which can move the gradients at and beside Pt and Sn. In our tests it moved some heavy elements' by next to nothing, and Bi's in Bi₂Se₃ by over half.", "The gradients are those of the magnetic state, whose order, uneven filling of the orbitals or slight distortion can give a site a gradient or an asymmetry that the structure's symmetry forbids.", "Where the asymmetry is near 1, the signs and Vzz's axis say little."], "caution": "The crystal's structure or ground state is in some doubt; see the notes after the results.", "values": {"sites": {"Sn1": {"isomer_shift_mm_per_s": 1.75, "quadrupole_splitting_mm_per_s": 0.81, "Vzz_1e21_V_per_m2": -8.58, "asymmetry": 0.95, "Vzz_axis": "along b", "contact_hyperfine_field_T": null}, "Sn2": {"isomer_shift_mm_per_s": 1.73, "quadrupole_splitting_mm_per_s": -0.47, "Vzz_1e21_V_per_m2": 5.46, "asymmetry": 0.52, "Vzz_axis": "along b", "contact_hyperfine_field_T": null}}, "mean_isomer_shift_mm_per_s": 1.74}, "structure": {"cell": {"a": 12.131, "b": 4.482, "c": 11.65}, "sites": [["Y", "4c", 0.055, 0.25, 0.1286], ["Y", "4c", 0.2328, 0.25, 0.8001], ["Y", "4c", 0.379, 0.25, 0.053], ["Pt", "4c", 0.1234, 0.25, 0.371], ["Sn", "4c", 0.3125, 0.25, 0.504], ["Sn", "4c", 0.4981, 0.25, 0.8069]], "relaxed_in": "r²SCAN", "starting_structure": "a calculated one from the Alexandria database"}, "ground_state": {"method": "r²SCAN", "program": "dft", "energy_above_hull_meV_per_atom": 23, "magnetic_order": "ferromagnetic", "kind_of_order_is_decided_in_this_method": false}, "notes_on_the_results": {"notes": ["At Sn1 the calculation gives a contact hyperfine field of +1.8 T, counted as positive along the crystal's net spin moment.", "At Sn2 the calculation gives a contact hyperfine field of −0.4 T, counted as positive along the crystal's net spin moment.", "By Löwdin's projections, Sn1's valence shell holds 1.39 s and 3.35 p electrons, of which the p orbital along the axis of Vzz holds 1.16 electrons, and the two across it 1.09 each on average; Sn2's valence shell holds 1.35 s and 3.33 p electrons, of which the p orbital along the axis of Vzz holds 1.06 electrons, and the two across it 1.13 each on average. These counts move charge from anions to cations, so they compare only between sites with like neighbours, and to about 0.03 electron. In our tests an imbalance of under 0.2 electron followed the gradient poorly. In a few test crystals an s electron was worth about +3.6 mm/s of shift, and a p electron −0.4.", "The remaining notes are on the crystal's structure and ground state.", "The magnetic order is undecided, since a rougher run with opposed spins, which are slight within the atomic spheres, ended near or below parallel spins and wasn't followed up. DFT often gives a metal weak moments that the real one lacks, so this one's may not be real."]}, "run_times": {"this_property": ["r²SCAN single point with electric field gradients, 2 runs (24 atoms, spin-polarised): 2.9 min (350 k-points) and 3.0 min (144 k-points) on 16 vCPUs.", "r²SCAN single point (24 atoms, 144 k-points, spin-polarised): 2.8 min on 16 vCPUs (Intel Xeon).", "Together these used 2.3 vCPU-hours."]}}